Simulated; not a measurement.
{"formula": "YHfPt", "space_group": "Pnma", "property": "optical response and colour of a metal", "method": {"name": "r²SCAN", "program": "dft", "known_error": "In our tests on 21 metals, its reflectance near 633 nm missed the measured one by 4 percentage points in the median, but by 19 to 28 in copper, TiN and AuAl₂, and in an earlier test by 38 in VN."}, "notes": ["The spectrum is that of independent particles, without local fields or spin–orbit coupling. The free electrons' damping isn't calculated, but taken as 0.1 eV. The transitions between bands are smeared by 0.1 eV, and their lifetimes, which would smooth peaks and dips, are left out.", "A reflectance is a flat surface's at normal incidence, and the colour is that of its mirror reflection in daylight. They and ε are means over polarisations. The film is free-standing and has that mean ε, and the sunlight is AM1.5G. The sphere is far smaller than the wavelength, and a value for a range is a mean over photon energy.", "The lowest plasmon is taken as the first energy at which ε₁ rises through zero with an ε₂ under 2, or under 5 if that zero is sharp. The strongest peak of energy loss can lie far higher. Over 8 eV ε₁ often grazes zero, so the plasmon can be many eV wide, and another zero could have counted. Its energy hasn't been tested against measurement."], "caution": "The crystal's structure or ground state is in some doubt; see the notes after the results.", "structure": {"cell": {"a": 7.141, "b": 4.662, "c": 8.136}, "sites": [["Y", "4c", 0.0188, 0.25, 0.1774], ["Hf", "4c", 0.1437, 0.25, 0.5783], ["Pt", "4c", 0.2738, 0.25, 0.905]], "relaxed_in": "r²SCAN", "starting_structure": "a guess, made by putting other elements into another crystal's structure, and relaxing or resizing it with learned potentials"}, "values": {"unscreened_plasma_energy_of_free_electrons_eV": 2.48, "least_unscreened_plasma_energy_over_polarisations_eV": 2.39, "polarisation_of_plasmon_and_onset": "none, as they are those of the mean ε", "lowest_plasmon_eV": 13.66, "interband_onset_eV": null, "reflectance_percent": {"450 nm": 38, "550 nm": 45, "633 nm": 50, "650 nm": 50}, "permittivity_at_633_nm": {"ε1": 1.7, "ε2": 17}, "interband_ε2": {"0.5 eV": 51, "0.75 eV": 29, "1 eV": 24, "1.25 eV": 19, "1.5 eV": 19, "2 eV": 17, "3 eV": 10, "5 eV": 11}, "colour_CIELAB": {"L*": 73, "a*": 2, "b*": 8, "C*": 8}, "sunlight_absorbed_by_an_opaque_piece_percent": 51, "daylight_through_a_10_nm_film_percent": 32, "width_of_hyperbolic_range_eV": 0.0, "absorption_of_a_small_sphere_in_water_um2_per_um3": {"400 to 700 nm": 17, "700 to 1350 nm": 6.3}, "mean_interband_ε2_from_800_to_2500_nm": 26}, "ground_state": {"method": "r²SCAN", "program": "dft", "energy_above_hull_meV_per_atom": 0, "magnetic_order": "none"}, "notes_on_the_results": {"notes": ["The free electrons' plasma energy is 2.48 eV (2.6 along a, 2.4 along b and 2.4 along c). The mean ε₁ first rises through zero at 0.82 eV, but with an ε₂ of 28 that is too damped to count as a plasmon. The lowest zero that is sharp, or has little loss, is the plasmon at 13.66 eV.", "Up to 8 eV, the mean ε₂ of the transitions between bands has a local peak of 11 at 5.1 eV. It is already over 1 at 0.3 eV, the lowest energy that is looked at, so no onset is given. A clear window, in which it stays under 1 just above the plasmon, is looked for only where the plasmon lies under 5 eV.", "At 633 nm, depending on the polarisation, it reflects 50% along a, 48% along b and 51% along c, a contrast of 3 points.", "The absorption of a small sphere of it in water has no strong, clear peak between 0.5 and 5 eV, but rises to 40 μm² per μm³ by 5 eV. The sphere's plasmon needs ε₁ near −3.5 and a small ε₂.", "From 7.41 eV to 7.94 eV, ε₁ is negative for one polarisation and positive for another, and that is the widest of several such stretches. But to count as hyperbolic it has to be larger in size than ε₂ in both, and no such range is 0.05 eV wide. Within that stretch it comes nearest at 7.72 eV, where ε is −0.81 + 5.7i along a, 0.05 + 6.2i along b and 0.48 + 4.6i along c.", "The remaining notes are on the crystal's structure and ground state.", "Learned potentials relaxed some other structures of this formula and put them higher, and DFT didn't calculate them, so one may still be lower."]}, "run_times": {"this_property": ["r²SCAN single point with independent-particle optics (12 atoms, 224 k-points, 112-point k-mesh for the optics, 249 bands, k·p interpolation between the k-points): 2.9 min on 4 vCPUs (AMD EPYC)."]}}